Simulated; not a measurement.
{"formula": "Lu4Zr3O12", "space_group": "P1", "property": "point defect", "of": {"defect": "Hf on Lu's site", "site": ["Lu", "1a", 0, 0, 0]}, "method": {"name": "HSE06 supercell at one k-point, with the atoms held where r²SCAN left them after a search in PBEsol, and corrected for its size", "program": "VASP 6.6.1, with our DFT code for the band gap and the permittivities, and pydefect 0.10.1 for the correction"}, "notes": ["VASP then ran HSE06 on four of the defect's structures and on the perfect cell, with the atoms held. Those are the states that were stable in r²SCAN or might become so, with any other spin that lay lowest in PBEsol but that neither of the two could hold, and the hybrid hasn't tested any other charge. The valence-band top is the perfect cell's highest level, moved by r²SCAN's step from its k-point to the true top, and the gap of 6.0 eV is HSE06's by our DFT code.", "Where Hf has a partly filled d or f shell, its levels are less sure, since its structures and spins come from semilocal functionals, and a hybrid too can misplace such a shell.", "Only the nearest neighbours are listed, so longer bonds may be left out.", "The remaining notes are on the crystal's structure and ground state.", "The gap in r²SCAN is typically 20 to 30% too narrow, by our tests."], "caution": "Some of these results are doubtful; see the notes after them.", "values": {"host_band_gap_eV": 5.95, "stable_charges": [1, -1], "transition_levels": [{"charges": "+1/-1", "above_valence_band_eV": 5.18, "below_conduction_band_eV": 0.77}]}, "structure": {"cell": {"a": 6.299, "b": 6.316, "c": 6.323, "alpha": 99.11, "beta": 99.59, "gamma": 99.35}, "sites": [["Lu", "1a", 0, 0, 0], ["Lu", "1a", 0.0888, 0.5499, 0.2497], ["Lu", "1a", 0.5334, 0.2961, 0.1751], ["Lu", "1a", 0.7014, 0.8251, 0.469], ["Zr", "1a", 0.2505, 0.0791, 0.5487], ["Zr", "1a", 0.3924, 0.6916, 0.8607], ["Zr", "1a", 0.7807, 0.3843, 0.7216], ["O", "1a", 0.0733, 0.5954, 0.9026], ["O", "1a", 0.2138, 0.256, 0.2942], ["O", "1a", 0.3155, 0.7618, 0.544], ["O", "1a", 0.3358, 0.0069, 0.9359], ["O", "1a", 0.4482, 0.3698, 0.7642], ["O", "1a", 0.4697, 0.6304, 0.1752], ["O", "1a", 0.5707, 0.1211, 0.4586], ["O", "1a", 0.7136, 0.7542, 0.8036], ["O", "1a", 0.817, 0.5025, 0.442], ["O", "1a", 0.8163, 0.2733, 0.0268], ["O", "1a", 0.9744, 0.125, 0.6782], ["O", "1a", 0.9806, 0.8699, 0.2945]], "relaxed_in": "r²SCAN", "starting_structure": "a guess, made by putting other elements into another crystal's structure, and relaxing or resizing it with learned potentials"}, "ground_state": {"method": "r²SCAN", "program": "our DFT code", "energy_above_hull_meV_per_atom": 0, "magnetic_order": "none"}, "notes_on_the_results": {"notes": ["Charges from +1 to −1 were calculated, in a supercell of 76 atoms whose images lie 9.6 Å apart. There, at one mean-value k-point, away from Γ, VASP relaxed 13 defect structures with PBEsol, and then, with r²SCAN, the best at each charge that the defect held. A relaxation stops, often at its first step in the second functional, once it is predicted to gain under 4 meV more in the first or 8 meV in the second, and that gain is counted. One that runs out of steps may have up to 50 meV left. The size correction (after Kumagai and Oba) uses a static permittivity of 19 to 23 by axis. Of three sites it is on the one that is lowest at a charge of +1, by 0.01 and 0.01 eV in PBEsol. Its other charges were started only there, and on another site its levels may differ. Of the four sites that Lu has, only three were calculated.", "As the Fermi level rises through the gap, the defect's charge goes from +1 to −1. (+1/−1) lies 5.18 eV above the valence-band top and 0.77 eV below the conduction-band bottom. It takes more than one electron at once (negative U), and there the charge 0 lies 0.14 eV higher.", "Counting from the valence-band top, the study from r²SCAN's energies, in the same gap, has (+1/−1) at 5.10 eV.", "At a charge of +1, it has 6 O at 2.06 to 2.20 Å, where Lu had 6 O at 2.16 to 2.32 Å. At a charge of −1, it has 6 O at 2.06 to 2.31 Å, where Lu had 6 O at 2.16 to 2.32 Å, and lies 0.4 Å off the site.", "HSE06 often makes so wide a gap too narrow, by a few tenths of an eV or, in the widest, by over 2 eV, so levels may lie further from one edge or both than is given, and one just inside the true gap may be missed.", "Another form of this crystal is 2 meV per atom lower, so this one may be unstable to a distortion that this supercell can't hold."], "on_the_method": {"known_error": "Twenty donors' levels were 0.13 eV from measured ones on average, but the eight deeper than 0.1 eV were 0.3 off and the worst 1.2."}}, "run_times": {"this_property": ["Our DFT code, r²SCAN single point (19 atoms, 48 k-points): 23 s on 4 vCPUs (AMD EPYC).", "Our DFT code, HSE06 single point with band energies (19 atoms, 3×3×3 k-mesh, bands at 9 k-points): 3.9 min on 16 vCPUs (AMD EPYC).", "Our DFT code, r²SCAN single point with band energies (19 atoms, 100 k-points, bands at 4 k-points): 18 s on 16 vCPUs (AMD EPYC).", "Our DFT code, r²SCAN DFPT Γ-point phonons, permittivity and Born charges with their ground state (19 atoms, 48 k-points, further k-points of its own for the field's response): 88 s on 16 vCPUs (AMD EPYC).", "pydefect, finite-size charge corrections, 22 runs: 2 to 4 s each on 4 vCPUs, summing to 55 s.", "Its runs, timed or not, include those on the perfect crystal, and the semilocal search for the defect's structures."]}}